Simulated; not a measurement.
{"formula": "CaIr", "space_group": "P6_3/mmc", "property": "relaxed structure and formation energy", "method": {"name": "r²SCAN", "program": "our DFT code", "known_error": "On alloys and other crystals with few anions or none in our tests, it missed measured formation enthalpies by 0.05 eV per atom and volumes by 1.5% on average. Its competing phases and elements may have used any of our builds. Put on one zero, their energies agreed within 0.13 meV per atom in nine of ten, but about one magnetic run in fifty ended in another state."}, "notes": ["A learned potential took the relaxation's first steps, and DFT finished it. No distortion of lower symmetry was looked for, except any that an order of spins or orbitals brings, so the crystal may be unstable against one.", "The values with spin–orbit coupling rest on a further run, with no atom moved. All the others leave it out. In our tests on six compounds, our DFT code and VASP differed by 0.01 eV per atom on average in the coupling's effect on the formation energy.", "The hull is built from a list of measured and predicted phases of these elements, in the same method. Most of those were relaxed by a learned potential and then loosely by DFT, which in a few left the potential's cell as it was.", "In our tests the cohesive energies of 22 transition metals missed by 0.4 eV per atom on average, and a compound carries its elements' errors in proportion.", "The states at the Fermi level are averaged over about 0.1 eV.", "The formation energy is relative to fcc Ca and fcc Ir.", "Our list of phases has no other structure of this formula, so none was compared."], "structure": {"cell": {"a": 4.832, "c": 4.792}, "sites": [["Ca", "2c", "1/3", "2/3", 0.25], ["Ir", "2a", 0, 0, 0]], "relaxed_in": "r²SCAN", "before_relaxation": {"source": "a calculated one from the Alexandria database", "space_group": "P6_3/mmc", "cell": {"a": 4.826, "c": 4.891}, "sites": [["Ca", "2c", "1/3", "2/3", 0.25], ["Ir", "2a", 0, 0, 0]]}}, "values": {"formation_energy_eV_per_atom": -0.441, "energy_above_hull_meV_per_atom": 17, "cohesive_energy_eV_per_atom": 5.05, "band_gap_eV": 0.0, "states_at_fermi_level_per_eV_per_atom": 0.26, "unenhanced_sommerfeld_coefficient_mJ_per_K2_per_mol_of_atoms": 0.62, "density_g_per_cm3": 7.96, "volume_Å3_per_atom": 24.23, "magnetic_order": "none", "formation_energy_with_spin_orbit_eV_per_atom": -0.413, "band_gap_with_spin_orbit_eV": 0.0, "states_at_fermi_level_with_spin_orbit_per_eV_per_atom": 0.27, "dimensions_of_bonding": 3, "is_polar": false, "nearest_neighbours_Å": {"Ir–Ir": 2.4, "Ca–Ir": 3.04}, "neighbours": {"Ca": "6 Ir at 3.04 Å and 6 Ca at 3.68 Å", "Ir": "2 Ir at 2.40 Å (180° apart) and 6 Ca at 3.04 Å"}, "lowest_mixture_of_other_formulas": [{"formula": "CaIr2", "space_group": "P6_3/mmc", "share_of_atoms": 0.562, "formation_energy_eV_per_atom": -0.545, "structure_is_by_analogy": true}, {"formula": "Ca5Ir2", "space_group": "C2/c", "share_of_atoms": 0.438, "formation_energy_eV_per_atom": -0.347, "structure_is_from": "Alexandria"}], "energy_above_that_mixture_meV_per_atom": 17}, "notes_on_the_results": {"notes": ["The relaxed crystal is itself among the listed phases, one from Alexandria.", "No lower state came from starting with parallel spins."]}, "run_times": {"relaxation_and_ground_state": ["The learned potential PET-MAD, first guess at the structure, which DFT may not use (4 atoms): 17 s on 4 vCPUs (AMD EPYC).", "Our DFT code, r²SCAN single point, 4 runs (4 atoms): from 3 s (8×8×8 k-mesh, light settings) to 10 s (8×8×8 k-mesh, spin-polarised, light settings) on 4 vCPUs, summing to 26 s.", "Our DFT code, r²SCAN relaxation (4 atoms, 8×8×8 k-mesh, 4 steps): 9 s on 4 vCPUs (Intel Xeon).", "Our DFT code, r²SCAN relaxation (4 atoms, 14×14×14 k-mesh, 4 steps): 7 s on 16 vCPUs (AMD EPYC).", "Our DFT code, r²SCAN single point with band energies (4 atoms, 8×8×8 k-mesh, bands at 200 k-points): 13 s on 4 vCPUs (Intel Xeon).", "Our DFT code, r²SCAN single point with density of states (4 atoms, 12×12×12 k-mesh): 18 s on 4 vCPUs (Intel Xeon).", "Our DFT code, r²SCAN+SOC single point with density of states (4 atoms, 12×12×12 k-mesh): 11 s on 16 vCPUs (AMD EPYC).", "Together these used 10 vCPU-minutes."]}}